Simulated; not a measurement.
{"formula": "Ag2SO4", "space_group": "Fd-3m", "property": "spin–orbit splittings at the band edges", "method": {"name": "r²SCAN with spin–orbit coupling", "program": "dft", "known_error": "In our tests on 11 semiconductors with no atom heavier than tellurium, r²SCAN's split-off energies were typically 5% under the measured ones (in Carrier and Wei, arXiv:cond-mat/0403409), while its gaps are usually too narrow, and its spin splittings have had only one test against measurement (Sakano et al., arXiv:1205.3005)."}, "notes": ["The bands, and so the gap, were made self-consistent with spin–orbit coupling, with no atom moved.", "The crystal has an inversion, which with time reversal keeps every level twofold, so no band's spins are split.", "The remaining notes are on the crystal's structure and ground state.", "r²SCAN puts Cu's and Ag's filled d levels too high, so such a compound's gap is typically 0.8 to 1.5 eV too narrow, and can close."], "caution": "The crystal's structure or ground state is in some doubt; see the notes after the results.", "structure": {"origin_choice": 2, "cell": {"a": 8.874}, "sites": [["Ag", "16c", 0, 0, 0], ["S", "8b", 0.375, 0.375, 0.375], ["O", "32e", 0.2783, 0.2783, 0.2783]], "relaxed_in": "r²SCAN", "starting_structure": "a calculated one from the Open Quantum Materials Database"}, "values": {"r²SCAN_gap_without_the_coupling_eV": 1.57, "r²SCAN_gap_with_the_coupling_eV": 1.5, "valence_top_at": "Γ", "conduction_bottom_at": "Γ", "valence_split_off_energy_eV": 0.084, "valence_spin_splitting_meV": 0, "valence_spin_splitting_coefficient_α_eV_Å": 0, "conduction_spin_splitting_meV": 0, "conduction_spin_splitting_coefficient_α_eV_Å": 0}, "measured": ["Measured on Ag2SO4 (orthorhombic, Fddd): band gap 3.86 eV (powder, 300 K, UV-vis-NIR diffuse reflectance).", "Measured on Ag2SO4 (Fddd): optical gap 3.86 eV (at room temperature, by diffuse reflectance, on a polycrystalline sample)."], "ground_state": {"method": "r²SCAN", "program": "dft", "energy_above_hull_meV_per_atom": 43, "magnetic_order": "none"}, "notes_on_the_results": {"notes": ["Without the coupling, the valence edge at Γ is a threefold level. With it, the edge there is twofold, counting spins, and a fourfold level lies 84 meV lower, which is the split-off energy. The coupling has the reverse of its sign in p orbitals, so papers often give this energy a minus sign.", "Without the coupling, the conduction edge isn't a threefold level that lies clear of the other bands, so it gets no split-off energy.", "The remaining notes are on the crystal's structure and ground state.", "The crystal lies 43 meV per atom above another structure of this formula, one from the Materials Project in space group Fddd."]}, "run_times": {"this_property": ["r²SCAN+SOC single point with band energies (14 atoms, 4×4×4 k-mesh, with a search for the band edges over many further k-points): 7 s on 16 vCPUs (AMD EPYC)."]}}